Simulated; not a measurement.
{"formula": "InAlN2", "space_group": "Pna2_1", "property": "point defect", "of": {"defect": "interstitial N"}, "method": {"name": "HSE06 supercell at one k-point, with the atoms held where r²SCAN left them after a search in PBEsol, and corrected for its size", "program": "VASP 6.6.1, with our DFT code for the band gap and the permittivities, and pydefect 0.10.1 for the correction", "known_error": "This sort of defect wasn't checked systematically, but donors' levels deeper than 0.1 eV were 0.3 eV from measured ones on average, and anion vacancies' 0.5 eV."}, "notes": ["Charges from +3 to −3 were calculated, in a supercell of 64 atoms whose images lie 10.3 Å apart. There, at one mean-value k-point, away from Γ, VASP relaxed 24 defect structures with PBEsol, and then, with r²SCAN, the best at each charge that the defect held. A relaxation stops, often at its first step in the second functional, once it is predicted to gain under 4 meV more in the first or 8 meV in the second, and that gain is counted. One that runs out of steps may have up to 50 meV left. The size correction (after Kumagai and Oba) uses a static permittivity of 9.7 to 11.2 by axis.", "Each charge's spin was chosen in PBEsol, at a k-point that splits degenerate levels, so a higher one may be the true one. Only its likeliest places were calculated, so a lower one may have been missed. Only the nearest neighbours are listed, so longer bonds may be left out.", "The remaining notes are on the crystal's structure and ground state.", "The gap in r²SCAN is typically 20 to 30% too narrow, by our tests."], "caution": "Some of these results are doubtful; see the notes after them.", "structure": {"cell": {"a": 5.714, "b": 6.646, "c": 5.359}, "sites": [["In", "4a", 0.0908, 0.1235, 0], ["Al", "4a", 0.0761, 0.6256, 0.0028], ["N", "4a", 0.0596, 0.6032, 0.3545], ["N", "4a", 0.1042, 0.147, 0.4061]], "relaxed_in": "r²SCAN", "starting_structure": "a calculated one from the Materials Project"}, "values": {"host_band_gap_eV": 2.78, "stable_charges": null, "transition_levels": [{"charges": "+3/+2", "above_valence_band_eV": null, "below_conduction_band_eV": null}, {"charges": "+2/+1", "above_valence_band_eV": null, "below_conduction_band_eV": null}, {"charges": "+1/0", "above_valence_band_eV": null, "below_conduction_band_eV": null}]}, "ground_state": {"method": "r²SCAN", "program": "our DFT code", "energy_above_hull_meV_per_atom": 14, "magnetic_order": "none"}, "notes_on_the_results": {"notes": ["VASP then ran HSE06 on five of the defect's structures and on the perfect cell, with the atoms held. Those are the states that were stable in r²SCAN or might become so, and the hybrid hasn't tested any other charge. The valence-band top is the perfect cell's highest level, moved by r²SCAN's step from its k-point to the true top, and the gap of 2.8 eV is HSE06's by our DFT code.", "The study in r²SCAN has these doubts. A separate search, for the crystal's doping limits, found this defect lower, with a formation energy at the valence-band top of 1.23 eV at a charge of +2. So which charges are stable isn't settled, nor is any level or energy that this undercuts. The hybrid ran only on its structures, so a level beside a charge of +3, +2 and +1 isn't settled here either.", "As the Fermi level rises through the gap, the defect's charge seems to go from +3 to +2, then +1, then 0. (+3/+2) isn't settled, and came out 0.13 eV above the valence-band top and 2.65 eV below the conduction-band bottom. (+2/+1) isn't settled, and came out 0.64 eV above the valence-band top and 2.14 eV below the conduction-band bottom. (+1/0) isn't settled, and came out 2.10 eV above the valence-band top and 0.67 eV below the conduction-band bottom. No negative state was found to be stable in the gap (though the crossing (0/−1) lies only 0.06 eV inside the conduction band).", "Counting from the valence-band top, the study from r²SCAN's energies, in the same gap, has (+3/+2) at 0.01 eV; (+2/+1) at 0.74 eV; (+1/0) at 2.12 eV. Not all of that study's levels are settled.", "At a charge of 0, with one unpaired electron and 81% of the atoms' spin on two N, it has 1 N at 1.41 Å, and one N atom has moved 0.8 Å away from it. At a charge of +1, with two unpaired electrons and 80% of the atoms' spin on two N, it has 1 N at 1.30 Å. At a charge of +2, with one unpaired electron and 79% of the atoms' spin on two N, it has 1 N at 1.21 Å. At a charge of +3, it has 2 N at 1.33 to 1.41 Å.", "At a charge of +2, HSE06 leaves a force of 2.1 eV/Å, net of any in the perfect cell, on an atom, so that state might gain up to some tenths of an eV by relaxing.", "That near the valence-band top, and at so high a charge, (+3/+2) may not lie in the gap at all, given the error of the correction for the cell's size. The search stops at a charge of +3, though the defect has more electrons to lose. So a level may be missing where the Fermi level is low.", "HSE06 often makes so wide a gap too narrow, by a few tenths of an eV or, in the widest, by over 2 eV, so levels may lie further from one edge or both than is given, and one just inside the true gap may be missed."]}, "run_times": {"this_property": ["Our DFT code, r²SCAN single point (16 atoms, 48 k-points): 12 s on 4 vCPUs (Intel Xeon 6975P-C).", "Our DFT code, HSE06 single point with band energies (16 atoms, 54 k-points, bands at 2 k-points): 54 s on 16 vCPUs (AMD EPYC).", "Our DFT code, r²SCAN single point with band energies (16 atoms, 108 k-points, bands at 4 k-points): 10 s on 4 vCPUs (AMD EPYC 9R45).", "Our DFT code, r²SCAN DFPT Γ-point phonons, permittivity and Born charges with their ground state (16 atoms, 72 k-points, further k-points of its own for the field's response): 5 s on one H100 GPU.", "pydefect, finite-size charge corrections, 32 runs: 2 to 3 s each on 4 vCPUs, summing to 77 s.", "Its runs, timed or not, include those on the perfect crystal, and the semilocal search for the defect's structures."]}}